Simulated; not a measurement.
{"formula": "LaPt2SnSb", "space_group": "P4/nmm", "property": "Bader charges", "method": {"name": "r²SCAN, with Bader's analysis of the density", "program": "our DFT code", "known_error": "In our tests on over 100 crystals, our DFT code's and VASP's mean charges of an element differed by 0.01 e in the median, and by about 0.3 e at most, in perchlorates, where our DFT code's match a calculation with all the electrons."}, "notes": ["Sites are numbered by element in the order of the structure's list, and are given only where an element's atoms differ by 0.05 e or more.", "A Bader charge is not an oxidation state: in a salt it's usually smaller, and in an alloy it also counts how the atoms share the space.", "Our own script averages the atoms' charges, and gives any maximum of the density on a bond between two like atoms of a non-metal or metalloid to those atoms.", "Electrons between the atoms, as in an electride, count as an atom's unless the density has a maximum there.", "The values leave out spin–orbit coupling."], "values": {"mean_charges_e": {"La": 1.64, "Pt": -1.22, "Sn": 0.52, "Sb": 0.28}, "charges_of_unlike_sites_e": {"Pt1": -0.98, "Pt2": -1.46}, "mean_basin_volumes_Å3": {"La": 22.8, "Pt": 24.7, "Sn": 20.2, "Sb": 21.2}}, "structure": {"origin_choice": 2, "cell": {"a": 4.599, "c": 10.734}, "sites": [["La", "2c", 0.25, 0.25, 0.2373], ["Pt", "2a", 0.75, 0.25, 0], ["Pt", "2c", 0.25, 0.25, 0.6286], ["Sn", "2b", 0.75, 0.25, 0.5], ["Sb", "2c", 0.25, 0.25, 0.8709]], "relaxed_in": "r²SCAN", "starting_structure": "a calculated one from the Open Quantum Materials Database"}, "ground_state": {"method": "r²SCAN", "program": "our DFT code", "energy_above_hull_meV_per_atom": 33, "magnetic_order": "none"}, "run_times": {"this_property": ["Our DFT code, r²SCAN single point with Bader charges (10 atoms, 384 k-points): 32 s on 4 vCPUs (AMD EPYC)."]}}